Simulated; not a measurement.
{"formula": "Mn6AlGe", "space_group": "P4/mmm", "property": "magnetic moments under pressure", "method": {"name": "r²SCAN, from cells of slightly less and more volume with the shape and atoms relaxed, at 0 K", "program": "dft", "known_error": "In our tests of r²SCAN on three strongly magnetic metals, the net moment's fall with pressure was within 12% of the measured one in two of them, but three times too small in YFe₂, and in 29 crystals whose d ln m/d ln V was 1 or more, another meta-GGA found no magnetic order in half, and typically differed by a factor of two in the rest."}, "notes": ["The remaining notes are on the crystal's structure and ground state.", "r²SCAN can give a metal moments that are too large, or that the real one lacks, and can choose the wrong order.", "r²SCAN's large moments on Mn made several metals' volumes over 5% too large in our tests."], "caution": "Some of these results are doubtful; see the notes after them.", "values": {"log_moment_slope_with_log_volume": null, "hydrostatic_bulk_modulus_GPa": null}, "structure": {"cell": {"a": 3.898, "c": 7.336}, "sites": [["Mn", "1a", 0, 0, 0], ["Mn", "1d", 0.5, 0.5, 0.5], ["Mn", "4i", 0, 0.5, 0.2516], ["Al", "1b", 0, 0, 0.5], ["Ge", "1c", 0.5, 0.5, 0]], "relaxed_in": "r²SCAN", "starting_structure": "a calculated one from the Open Quantum Materials Database"}, "ground_state": {"method": "r²SCAN", "program": "dft", "energy_above_hull_meV_per_atom": 4, "magnetic_order": "ferrimagnetic"}, "notes_on_the_results": {"notes": ["Under pressure the cell's shape doesn't follow smoothly, so the numbers that follow may be far off, and don't count as results. With 2% less and more volume (steps of 0.02 in ln V), and the shape and atoms relaxed, in the same magnetic order, the pressure changes by −4.71 and −2.03 GPa, which is a bulk modulus of −67.0 GPa. Each 1% of volume changes a by 0.63% and c by −0.27%. The integral of the spin density's size, which is 2.77 μB per atom, changes by −10.04% when squeezed and by +1.96% when stretched. Those make no single slope, as where the spin state changes. The squeezed side alone gives a d ln m/d ln V of 5.02 and the stretched side 0.98, and neither counts as a result.", "Its elastic constants didn't settle whether the structure is mechanically stable, and these results are for it with its symmetry kept.", "The remaining notes are on the crystal's structure and ground state.", "The crystal's relaxation moved far from the starting structure."]}, "run_times": {"this_property": ["r²SCAN relaxation in a fixed cell, 7 runs (8 atoms, 810 k-points, spin-polarised): from 10 s (1 step) to 27 s (3 steps) on 16 vCPUs, summing to 1.9 min."]}}